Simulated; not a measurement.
{"formula": "Sr2PuCl8", "space_group": "C2/m", "property": "refractive index and optical absorption", "method": {"name": "r²SCAN+rVV10 by independent particles, moved to HSE06's gap, without excitons, local fields, phonons or spin–orbit coupling", "program": "dft", "known_error": "We have no test on magnets, and in our tests on 54 other crystals with direct gaps over 1.2 eV, it missed the refractive index measured below the gap by 3% on average."}, "notes": ["Spin–orbit coupling, which is left out, splits a partly filled f shell, and may change the gap and this spectrum markedly.", "The onsets share the error of HSE06's gap. We have no test on such magnets, and in our tests on four magnetic dioxides of actinides HSE06 missed the measured gap by 0.3 eV on average.", "The remaining notes are on the crystal's structure and ground state.", "A partly filled 5f shell has several states in r²SCAN, and a calculation can end in one that is up to 0.1 eV per atom above the lowest, with another gap and another ranking of the magnetic orders.", "r²SCAN puts the filled 5f levels of plutonium too high and the empty ones too low, so the real gap may be much wider than r²SCAN's, as it was by 1.5 to 2 eV in our tests of three dioxides.", "r²SCAN+rVV10 can choose the wrong magnetic order, or give one to a crystal that really has none."], "caution": "Some of these results are doubtful; see the notes after them.", "values": {"refractive_index_at_long_wavelengths": 1.79, "electronic_permittivity": 3.21, "refractive_index_at_589_nm": 1.85, "refractive_index_at_589_nm_by_polarisation": {"along b": 1.78, "nearly perpendicular to the ab plane": 1.83, "at 5° from a": 1.92}, "birefringence_at_long_wavelengths": 0.105, "birefringence_at_589_nm": 0.138, "abbe_number": null, "onset_of_direct_absorption_at_1_per_μm_eV": 2.87, "onset_above_band_gap_eV": 0.47, "onset_of_direct_absorption_at_10_per_μm_eV": 4.67, "direct_absorption_at_589_nm_per_μm": 0, "efficiency_of_an_ideal_solar_cell_0.5_μm_thick_by_direct_absorption_percent": 7.1}, "structure": {"cell": {"a": 12.321, "b": 9.312, "c": 5.872, "beta": 109.11}, "sites": [["Sr", "4i", 0.346, 0, 0.6293], ["Pu", "2a", 0, 0, 0], ["Cl", "4i", 0.1269, 0, 0.735], ["Cl", "4i", 0.4088, 0, 0.1871], ["Cl", "8j", 0.1495, 0.1884, 0.2531]], "relaxed_in": "r²SCAN+rVV10", "starting_structure": "a calculated one from the Alexandria database"}, "ground_state": {"method": "r²SCAN+rVV10", "program": "dft", "energy_above_hull_meV_per_atom": 51, "magnetic_order": "ferromagnetic", "kind_of_order_is_decided_in_this_method": false}, "notes_on_the_results": {"notes": ["Every transition is moved up by 1.36 eV, which makes the least direct gap 2.45 eV, as in HSE06. The band gap in HSE06 is 2.40 eV, and without phonons nothing is absorbed between the two.", "The transition across r²SCAN+rVV10's least direct gap, at Γ, is forbidden or nearly so: its Kane energy 2|p|²/m is under 0.01 eV. No transition at that point up to 3.0 eV higher has a mean Kane energy of 1 eV.", "Direct absorption that is under 1 per μm, but can still matter in a thick piece, begins at the least direct gap of 2.45 eV.", "Some polarisation reaches 1 per μm at 2.53 eV, but from 2.61 to 2.80 eV none does, and only at 3.05 eV do they all. The first polarisation lies nearly perpendicular to the bc plane and the last along c, 82° apart. In between, the strongest absorption falls back to 0.30 per μm, at 2.67 eV.", "Up to 9 eV, the mean ε₂, smoothed by 0.1 eV, has peaks of 0.74 at 3.6 eV, 0.98 at 5.2 eV and 2.3 at 6.9 eV.", "The mean index rises by 0.0564 from 656 to 486 nm, for an Abbe number of 15.0, which doesn't count, since the crystal absorbs at or near those wavelengths.", "Sunlight (AM1.5G) offers 7.5 mA/cm² above the band gap of 2.40 eV, of which a film 500 nm thick on a mirror, with no reflection at its front, absorbs 3.7 by direct transitions. With only the radiative loss of a perfect absorber with that gap, a film's efficiency would be 7.1%. That is as uncertain as the absorption near the edge.", "The shift exceeds the gap that it corrects, so the strength of the absorption near the edge is uncertain. Where that absorption is strong, the index is uncertain too, even at long wavelengths. In a magnet one shift for all transitions is crude, and those within an ion's own shell, which colour many such crystals, are missing. With Pu, spin–orbit coupling could lower the edge by anything from almost nothing to about 1.2 eV, and no value from this spectrum is corrected for that. If p, d or f levels of Pu form a band edge, spin–orbit coupling mixes them, which can brighten a weak or forbidden transition, though not one that parity forbids, and can shrink the spread between polarisations. r²SCAN+rVV10 misplaces the f levels of Pu, so the transitions from or to them are unreliable.", "A weaker band lies below the main absorption, and the onset at 1 per μm may be either's.", "The remaining notes are on the crystal's structure and ground state.", "The ground state's moments on plutonium are the spins alone, without the orbital moments that spin–orbit coupling brings. The real moments on plutonium, and their order, may be quite different, or they may vanish.", "The magnetic order is undecided, since the lowest states are too close to rank with confidence.", "The gap depends on the order: in r²SCAN+rVV10 and on the same k-points, another state, with opposed spins and no net moment, has a gap that is 0.11 eV wider."]}, "run_times": {"this_property": ["HSE06 single point with band energies, 2 runs (11 atoms, 30 k-points, bands at 6 k-points, spin-polarised): 8.2 to 10 min each on 16 vCPUs (Intel Xeon).", "PBEsol+U single point, 2 runs (11 atoms, 12 k-points, spin-polarised): 13 to 26 s each on 4 vCPUs (Intel Xeon).", "PBEsol+U search for the lowest filling of the orbitals (11 atoms, 12 k-points, spin-polarised, light settings): 45 s on 4 vCPUs (Intel Xeon).", "r²SCAN+rVV10 single point with independent-particle optics, 2 runs (11 atoms, 120 k-points, spin-polarised): 91 s (1 k-point for the optics, 40 empty bands) and 5.9 min (79 empty bands, k·p interpolation between the k-points) on 16 vCPUs (Intel Xeon).", "Together these used 7.0 vCPU-hours."]}}